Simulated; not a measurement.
{"formula": "La4ZnIn3", "space_group": "P4/mmm", "property": "orbital make-up of the electronic states", "method": {"name": "r²SCAN, with Löwdin's projections of the states", "program": "our DFT code", "known_error": "In our tests on 61 crystals, our DFT code and VASP agreed within 0.05 eV on a centre and 1 point on a share nine times in ten, but another choice of orbitals often changes a share by 10 to 60% of itself, and typically moves a centre by 0.1 eV, or by 0.3 for an early metal's d and 0.7 for a metal's p."}, "notes": ["Our DFT code projects the states on free atoms' orbitals, made orthogonal by Löwdin's method, and our own script averages over energy, so counts and shares are approximate.", "A shell's centre is the mean energy of the middle 80% of its filled states, over all its element's atoms, and its marks are the means around their 10% and 90% points. Its count includes its share of the bonds, so a formally empty shell has one too.", "In our tests against measurement (in arXiv:1505.05245 and arXiv:2007.11150), r²SCAN put the d states of Zn and Cd 1.6 to 3.2 eV too high.", "Energies are from the Fermi level, and states are counted down to −12 eV, or −17 for La 5d, Zn 3d, In 5s and In 5p. A shell may have gaps between its marks, so its centre is a mean and needn't be a level. Weight in a distant band can pull a mark far out, and the centre too.", "Densities of states are of both spins, and are converged to about 5%, except beside narrow peaks and in dips. Those at the Fermi level are averaged over about 0.1 eV, so beside a steep edge they take in its tail.", "The rest of the states lies in shells that aren't named, such as most elements' outer s, or in no orbital, as between the atoms. Most metals' empty p shells aren't projected on, so their neighbours' counts and shares take in part of that weight.", "The d shell of La is wide enough to take in part of the neighbours' states, so its weight in the filled states and at the Fermi level can be too high.", "The f shell of La is empty in the free atom, so its count is mixed in from other states, and its weight in the filled states and at the Fermi level depends much on the projection.", "These states are calculated without spin–orbit coupling, which would split In 5p."], "structure": {"cell": {"a": 3.839, "c": 16.189}, "sites": [["La", "2g", 0, 0, 0.1095], ["La", "2g", 0, 0, 0.3698], ["Zn", "1c", 0.5, 0.5, 0], ["In", "1d", 0.5, 0.5, 0.5], ["In", "2h", 0.5, 0.5, 0.2378]], "relaxed_in": "r²SCAN", "starting_structure": "a calculated one from the Alexandria database"}, "values": {"filled_shells": {"La 5d": {"electrons_per_atom": 2.3, "centre_eV": -1.6, "lower_mark_eV": -5.0, "upper_mark_eV": -0.2}, "La 4f": {"electrons_per_atom": 0.1, "centre_eV": -0.9, "lower_mark_eV": -3.3, "upper_mark_eV": -0.2}, "Zn 3d": {"electrons_per_atom": 9.9, "centre_eV": -7.1, "lower_mark_eV": -7.2, "upper_mark_eV": -7.0}, "In 5s": {"electrons_per_atom": 1.2, "centre_eV": -5.25, "lower_mark_eV": -6.2, "upper_mark_eV": -3.4}, "In 5p": {"electrons_per_atom": 2.0, "centre_eV": -1.35, "lower_mark_eV": -3.5, "upper_mark_eV": -0.3}}, "states_at_the_fermi_level_per_eV_per_atom": 0.65, "mean_states_per_eV_per_atom_in_ranges_from_the_fermi_level": {"−1.5 to 0 eV": 0.85, "−0.3 to 0 eV": 1.04, "0 to 0.3 eV": 0.52, "0 to 1.5 eV": 1.07}, "shares_at_the_fermi_level_percent": {"La 5d": 66, "In 5p": 20, "La 4f": 6, "In 5s": 2, "the rest": 6}, "states_at_the_fermi_level_per_eV_per_atom_of_its_element": {"La 5d": 0.85, "La 4f": 0.076, "Zn 3d": 0.013, "In 5s": 0.033, "In 5p": 0.35}}, "ground_state": {"method": "r²SCAN", "program": "our DFT code", "energy_above_hull_meV_per_atom": 18, "magnetic_order": "none"}, "notes_on_the_results": {"notes": ["Within 1.5 eV of the Fermi level the density of states, per eV and atom and averaged over about 0.1 eV, is highest (1.63) at the upper end of that range. Within 1.5 eV of the Fermi level it is lowest (0.43) at +0.40 eV."]}, "run_times": {"this_property": ["Our DFT code, r²SCAN single point with density of states (8 atoms, 243 k-points, 1,156-point k-mesh for the density of states): 20 s on 16 vCPUs (AMD EPYC)."]}}